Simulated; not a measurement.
{"formula": "Ni3Ir2", "space_group": "R-3m", "property": "relaxed structure and formation energy", "method": {"name": "r²SCAN", "program": "our DFT code", "known_error": "On magnetic metals in our tests, it missed measured formation enthalpies by 0.08 eV per atom and volumes by 2% on average. Its competing phases and elements may have used one too. Put on one zero, their energies agreed within 0.13 meV per atom in nine of ten, but about one magnetic run in fifty ended in another state."}, "notes": ["A learned potential took the relaxation's first steps, and DFT finished it. No distortion of lower symmetry was looked for, except any that an order of spins or orbitals brings, so the crystal may be unstable against one.", "The values with spin–orbit coupling rest on a further run, with no atom moved and the spins started along c. All the others leave it out. In our tests on six compounds, our DFT code and VASP differed by 0.01 eV per atom on average in the coupling's effect on the formation energy.", "The hull is built from a list of measured and predicted phases of these elements, in the same method. Most of those were relaxed by a learned potential and then loosely by DFT, which in a few left the potential's cell as it was.", "In our tests the cohesive energies of 22 transition metals missed by 0.4 eV per atom on average, and a compound carries its elements' errors in proportion.", "The states at the Fermi level are averaged over about 0.1 eV.", "A label such as Ni1 counts that element's sites, in the structure's order.", "The formation energy is relative to ferromagnetic fcc Ni and fcc Ir.", "Our list of phases has no other structure of this formula, so none was compared.", "r²SCAN can give a metal moments that are too large, or that the real one lacks, and can choose the wrong order."], "structure": {"cell": {"a": 2.631, "c": 31.076}, "sites": [["Ni", "3a", 0, 0, 0], ["Ni", "6c", 0, 0, 0.1979], ["Ir", "6c", 0, 0, 0.4011]], "relaxed_in": "r²SCAN", "before_relaxation": {"source": "a calculated one from the Alexandria database", "space_group": "R-3m", "cell": {"a": 2.658, "c": 31.038}, "sites": [["Ni", "3a", 0, 0, 0], ["Ni", "6c", 0, 0, 0.1983], ["Ir", "6c", 0, 0, 0.4009]]}}, "values": {"formation_energy_eV_per_atom": 0.041, "energy_above_hull_meV_per_atom": 58, "cohesive_energy_eV_per_atom": 5.6, "band_gap_eV": 0.0, "states_at_fermi_level_per_eV_per_atom": 1.04, "unenhanced_sommerfeld_coefficient_mJ_per_K2_per_mol_of_atoms": 2.44, "density_g_per_cm3": 14.98, "volume_Å3_per_atom": 12.42, "magnetic_order": "ferromagnetic", "kind_of_order_is_decided_in_this_method": true, "net_moment_μB_per_formula_unit": 3.59, "formation_energy_with_spin_orbit_eV_per_atom": 0.03, "band_gap_with_spin_orbit_eV": 0.0, "states_at_fermi_level_with_spin_orbit_per_eV_per_atom": 1.09, "dimensions_of_bonding": 3, "is_polar": false, "nearest_neighbours_Å": {"Ni–Ni": 2.47, "Ni–Ir": 2.59}, "neighbours": {"Ni1": "6 Ir at 2.60 Å and 6 Ni at 2.63 Å [cuboctahedron]", "Ni2": "9 Ni (3 at 2.47 and 6 at 2.63 Å) and 3 Ir at 2.59 Å [cuboctahedron]", "Ir": "6 Ni (3 at 2.59 and 3 at 2.60 Å) and 6 Ir at 2.63 Å [cuboctahedron]"}, "lowest_mixture_of_other_formulas": [{"formula": "NiIr", "space_group": "I4_1/amd", "share_of_atoms": 0.8, "formation_energy_eV_per_atom": -0.021, "structure_is_from": "Alexandria"}, {"formula": "Ni", "share_of_atoms": 0.2}], "energy_above_that_mixture_meV_per_atom": 58}, "run_times": {"relaxation_and_ground_state": ["The learned potential PET-OMat, first guess at the structure, which DFT may not use (5 atoms): 10 s on 4 vCPUs (AMD EPYC).", "Our DFT code, r²SCAN single point, 15 runs: from 5 s (5 atoms, 675 k-points, light settings) to 22 s (5 atoms, 1,600 k-points, spin-polarised) on 4 vCPUs, summing to 3.6 min.", "Our DFT code, r²SCAN single point, 6 runs (spin-polarised): from 11 s (10 atoms, 484 k-points, light settings) to 66 s (20 atoms, 400 k-points) on 16 vCPUs (AMD EPYC), summing to 2.3 min.", "Our DFT code, r²SCAN relaxation, 4 runs (spin-polarised): from 7 s (5 atoms, 1,600 k-points, 4 steps) to 62 s (20 atoms, 180 k-points, 6 steps) on 16 vCPUs (AMD EPYC), summing to 1.7 min.", "Our DFT code, r²SCAN relaxation, 2 runs (5 atoms, 675 k-points, spin-polarised, 5 steps): 10 to 14 s each on 4 vCPUs (AMD EPYC).", "Our DFT code, r²SCAN single point, 3 runs (spin-polarised, light settings): from 19 s (5 atoms, 675 k-points) to 27 s (10 atoms, 512 k-points) on 4 vCPUs, summing to 68 s.", "Our DFT code, r²SCAN single point, 4 runs (10 atoms, spin-polarised, light settings): from 75 s (512 k-points) to 2.4 min (484 k-points) on 16 vCPUs (AMD EPYC), summing to 7.5 min.", "Our DFT code, r²SCAN single point with band energies (5 atoms, 1,600 k-points, bands at 315 k-points, spin-polarised): 13 s on 16 vCPUs (AMD EPYC).", "Our DFT code, r²SCAN single point with density of states (5 atoms, 361 k-points, 2,888-point k-mesh for the density of states, spin-polarised): 20 s on 4 vCPUs (AMD EPYC).", "Our DFT code, r²SCAN+SOC single point with density of states (5 atoms, 361 k-points, 2,888-point k-mesh for the density of states): 48 s on 16 vCPUs (AMD EPYC).", "Together these used 3.7 vCPU-hours."]}}